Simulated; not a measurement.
{"formula": "Ga2AlN3", "space_group": "Imm2", "property": "dielectric response", "method": {"name": "r²SCAN perturbation theory, at 0 K", "program": "dft", "known_error": "In our tests against measurements, in r²SCAN, electronic permittivities of main-group and closed-shell compounds were typically 4% too high (65 crystals), and static ones under 20 were 4% off (85, mostly measured at room temperature)."}, "notes": ["The indices and the reflectance, at normal incidence, hold well below the gap and above the vibrations, and the polarisability is by Clausius and Mossotti's relation. A single permittivity is a mean over directions, and the single index and the reflectance follow from the mean electronic permittivity. The principal indices are listed lowest first, and the birefringence is their spread.", "Tensors have x along a and y in the plane of a and b, and a Born tensor is that of the atom at its site's listed position, with a row for each direction of the field. An element's sites are numbered in the structure's order.", "The listed frequencies are harmonic, at Γ and transverse, with each degenerate set given once. Stability away from Γ wasn't calculated.", "The static permittivity is for a cell that keeps its shape, so it leaves out any part from a piezoelectric strain.", "The remaining notes are on the crystal's structure and ground state.", "The gap in r²SCAN is typically 20 to 30% too narrow, by our tests."], "values": {"static_permittivity": 9.18, "electronic_permittivity": 5.0, "ionic_permittivity": 4.18, "refractive_index": 2.24, "principal_refractive_indices": [2.234, 2.238, 2.239], "birefringence": 0.005, "reflectance_below_the_gap": 0.146, "electronic_polarisability_Å3_per_formula_unit": 9.05, "static_permittivity_tensor": [[9.17, 0, 0], [0, 9.21, 0], [0, 0, 9.18]], "electronic_permittivity_tensor": [[5.01, 0, 0], [0, 5.01, 0], [0, 0, 4.99]], "born_charges_e": [{"site": "Ga", "mean": 2.63, "tensor": [[2.66, 0, 0], [0, 2.63, -0.17], [0, 0.2, 2.6]]}, {"site": "Al", "mean": 2.59, "tensor": [[2.52, 0, 0], [0, 2.58, 0], [0, 0, 2.66]]}, {"site": "N1", "mean": -2.6, "tensor": [[-2.51, 0, 0], [0, -2.64, 0], [0, 0, -2.65]]}, {"site": "N2", "mean": -2.62, "tensor": [[-2.66, 0, 0], [0, -2.6, 0], [0, 0.04, -2.6]]}], "infrared_active_frequencies_cm-1": [254, 266, 274, 390, 400, 564, 593, 597, 641, 666, 673, 711, 714], "permittivity_that_each_adds": [0.05, 0.01, 0.02, 0.19, 0.13, 1.02, 1.15, 1.07, 0.02, 0.32, 0.0, 0.1, 0.1], "other_optical_frequencies_cm-1": [180, 591], "highest_polar_longitudinal_frequency_cm-1": 815}, "structure": {"cell": {"a": 3.151, "b": 9.453, "c": 4.451}, "sites": [["Ga", "4d", 0, 0.3341, 0], ["Al", "2a", 0, 0, 0.0011], ["N", "2b", 0, 0.5, 0.7377], ["N", "4d", 0, 0.1627, 0.7565]], "relaxed_in": "r²SCAN", "starting_structure": "a calculated one from the Alexandria database"}, "ground_state": {"method": "r²SCAN", "program": "dft", "energy_above_hull_meV_per_atom": 13, "magnetic_order": "none"}, "notes_on_the_results": {"notes": ["Of the 4.18 that the ions add to the mean permittivity, 1.15 comes from the vibration at 593 cm⁻¹ (kinetic energy 74% N and 20% Al), 1.07 from that at 597 cm⁻¹ (74% N and 21% Al) and 1.02 from that at 564 cm⁻¹ (86% N and 12% Ga). The lowest vibration that adds 0.1 or more is at 390 cm⁻¹ (50% Al, 33% Ga and 17% N), and adds 0.19. The polar vibrations' mean frequency, weighted by what each adds and taken over inverse squares, is 568 cm⁻¹. That leaves out those under 390 cm⁻¹, which together add only 0.07.", "The lowest optical vibration's kinetic energy is 92% Ga, and the highest one's 88% N and 10% Al."]}, "run_times": {"this_property": ["r²SCAN DFPT Γ-point phonons, permittivity and Born charges with their ground state (6 atoms, 240 k-points, further k-points of its own for the field's response): 40 s on 4 vCPUs (Intel Xeon 6975P-C)."]}}